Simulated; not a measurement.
{"formula": "GeO2", "space_group": "Pna2_1", "property": "phonon spectrum", "method": {"name": "harmonic phonons by finite displacements in r²SCAN", "program": "The DFT code for the forces and phonopy 4.13 for the interpolation, with our own scripts for the force constants and sums", "known_error": "In our tests of r²SCAN on insulators without moments, the highest optical frequency at Γ, without any longitudinal shift, was typically 1.3% from the measured one (91 crystals) and the entropy at 298 K 1.2% (62), with nine in ten within about 6 and 4%, but one soft polar mode was 30% too low."}, "notes": ["The force constants are from frozen waves at 8 distinct wavevectors, on a superlattice that is at least 10 Å across.", "The LO–TO splitting is from Born charges and ε∞ found by perturbation theory with r²SCAN.", "The optical frequencies at Γ are without the shift of the longitudinal modes.", "The sums over the modes are given whether or not the crystal survives to each temperature, and leave out anharmonicity and thermal expansion.", "An instability between the calculated wavevectors could be missed, as could a weak one to a uniform strain.", "The Debye temperature is that of a Debye spectrum with the same mean frequency, and can lie far from the usual one, which rests on the sound waves.", "The dispersion's lines are in the reciprocal axes of the conventional cell, and run from Γ up to the wave that doubles the primitive cell. A point with * is interpolated, which is least sure for the lowest branches, and can make a real mode imaginary. At ζ = 0 the longitudinal modes have their shift for that direction.", "Wavevectors q are in the reciprocal axes of the conventional cell.", "The remaining notes are on the crystal's structure and ground state.", "The gap in r²SCAN is typically 20 to 30% too narrow, by our tests."], "values": {"has_imaginary_modes": false, "highest_frequency_cm-1": 965, "optical_frequencies_at_gamma_cm-1": [88, 98, 111, 135, 178, 181, 189, 209, 222, 245, 265, 283, 287, 290, 316, 318, 332, 424, 471, 508, 551, 553, 566, 581, 581, 835, 839, 853, 860, 861, 937, 941, 951], "highest_longitudinal_frequency_at_gamma_cm-1": 965, "frequencies_at_zone_boundary_cm-1": {"q = (1/2, 1/2, 0)": [38, 38, 38, 38, 166, 166, 174, 174, 182, 182, 208, 208, 238, 238, 288, 288, 297, 297, 321, 321, 449, 449, 546, 546, 565, 565, 583, 583, 852, 852, 854, 854, 930, 930, 950, 950], "q = (0, 1/2, 1/2)": [40, 40, 61, 61, 121, 121, 176, 176, 189, 189, 218, 218, 237, 237, 278, 278, 298, 298, 321, 321, 460, 460, 538, 538, 562, 562, 600, 600, 837, 837, 858, 858, 940, 940, 945, 945], "q = (0, 0, 1/2)": [56, 56, 95, 95, 119, 119, 147, 147, 187, 187, 209, 209, 263, 263, 271, 271, 296, 296, 325, 325, 468, 468, 529, 529, 572, 572, 592, 592, 839, 839, 855, 855, 941, 941, 947, 947], "q = (0, 1/2, 0)": [58, 58, 63, 63, 92, 92, 137, 137, 187, 187, 241, 241, 255, 255, 270, 270, 313, 313, 330, 330, 442, 442, 536, 536, 559, 559, 600, 600, 836, 836, 857, 857, 939, 939, 952, 952], "q = (1/2, 0, 1/2)": [60, 60, 60, 60, 167, 167, 167, 167, 198, 198, 198, 198, 253, 253, 253, 253, 309, 309, 309, 309, 505, 505, 505, 505, 585, 585, 585, 585, 850, 850, 850, 850, 944, 944, 944, 944], "q = (1/2, 0, 0)": [60, 60, 82, 82, 102, 102, 152, 152, 217, 217, 226, 226, 257, 257, 262, 262, 298, 298, 330, 330, 452, 452, 542, 542, 568, 568, 578, 578, 848, 848, 858, 858, 934, 934, 950, 950], "q = (1/2, 1/2, 1/2)": [97, 97, 98, 98, 119, 119, 126, 126, 229, 229, 232, 232, 240, 240, 248, 248, 299, 299, 310, 310, 496, 496, 508, 508, 582, 582, 594, 594, 845, 845, 854, 854, 940, 940, 947, 947]}, "dispersion_cm-1": {"(ζ, 0, 0)": {"ζ = 0": [0, 0, 0, 88, 98, 111, 140, 178, 181, 189, 210, 222, 245, 283, 284, 287, 290, 318, 332, 353, 424, 471, 521, 551, 553, 566, 581, 582, 835, 853, 860, 861, 931, 937, 941, 965], "ζ = 1/4*": [31, 44, 51, 82, 115, 127, 145, 154, 166, 216, 217, 233, 239, 270, 277, 292, 293, 300, 330, 342, 437, 464, 527, 550, 560, 568, 579, 582, 840, 852, 859, 860, 931, 938, 941, 960], "ζ = 1/2": [60, 60, 82, 82, 102, 102, 152, 152, 217, 217, 226, 226, 257, 257, 262, 262, 298, 298, 330, 330, 452, 452, 542, 542, 568, 568, 578, 578, 848, 848, 858, 858, 934, 934, 950, 950]}, "(0, ζ, 0)": {"ζ = 0": [0, 0, 0, 88, 98, 111, 135, 179, 181, 189, 209, 222, 256, 265, 283, 287, 300, 316, 318, 334, 424, 471, 508, 552, 553, 581, 581, 605, 835, 839, 853, 860, 936, 941, 951, 955], "ζ = 1/4*": [31, 35, 40, 81, 91, 118, 126, 158, 176, 200, 224, 228, 258, 260, 276, 279, 306, 316, 323, 334, 429, 459, 519, 549, 554, 569, 593, 604, 835, 838, 854, 859, 937, 941, 951, 954], "ζ = 1/2": [58, 58, 63, 63, 92, 92, 137, 137, 187, 187, 241, 241, 255, 255, 270, 270, 313, 313, 330, 330, 442, 442, 536, 536, 559, 559, 600, 600, 836, 836, 857, 857, 939, 939, 952, 952]}, "(0, 0, ζ)": {"ζ = 0": [0, 0, 0, 88, 99, 111, 135, 178, 181, 191, 209, 226, 245, 265, 283, 290, 316, 318, 326, 332, 427, 471, 508, 551, 566, 581, 581, 582, 838, 839, 853, 861, 937, 941, 951, 955], "ζ = 1/4*": [31, 49, 59, 97, 110, 124, 133, 166, 174, 185, 201, 241, 247, 266, 272, 280, 307, 311, 319, 331, 442, 494, 494, 547, 568, 578, 586, 589, 838, 839, 854, 859, 939, 942, 948, 952], "ζ = 1/2": [56, 56, 95, 95, 119, 119, 147, 147, 187, 187, 209, 209, 263, 263, 271, 271, 296, 296, 325, 325, 468, 468, 529, 529, 572, 572, 592, 592, 839, 839, 855, 855, 941, 941, 947, 947]}}, "density_of_states": {"bin_width_cm-1": 50, "percent_of_modes": [3, 9, 7, 9, 10, 11, 8, 0, 1, 4, 5, 11, 1, 0, 0, 0, 5, 6, 10, 2]}, "mean_frequency_cm-1": 428, "mean_frequency_by_element_cm-1": {"Ge": 300, "O": 492}, "debye_temperature_of_the_mean_frequency_K": 821, "widest_gap_cm-1": 229, "branch_groups": [{"branches": 20, "range_cm-1": [0, 353], "kinetic_energy_percent": {"O": 56, "Ge": 44}}, {"branches": 8, "range_cm-1": [424, 605], "kinetic_energy_percent": {"O": 70, "Ge": 30}}, {"branches": 4, "range_cm-1": [834, 861], "kinetic_energy_percent": {"O": 89, "Ge": 11}}, {"branches": 4, "range_cm-1": [929, 965], "kinetic_energy_percent": {"O": 92}}], "zero_point_energy_meV_per_atom": 79.6, "vibrational_free_energy_meV_per_atom": {"50 K": 79, "100 K": 77, "200 K": 68, "298 K": 51, "600 K": -33, "1000 K": -197}, "vibrational_entropy_J_per_K_mol_atoms": {"50 K": 2.0, "100 K": 5.7, "200 K": 13.1, "298 K": 19.3, "600 K": 33.3, "1000 K": 45.1}, "isochoric_heat_capacity_J_per_K_mol_atoms": {"50 K": 3.4, "100 K": 7.8, "200 K": 13.7, "298 K": 17.4, "600 K": 22.2, "1000 K": 23.9}, "isochoric_specific_heat_at_298_K_J_per_g_K": 0.498, "mean_on_site_force_constant_N_per_m": {"Ge": 610, "O": 315}, "rms_displacement_along_one_axis_at_298_K_Å": {"Ge": 0.096, "O": 0.123}, "rms_displacement_along_one_axis_at_0_K_Å": {"Ge": 0.039, "O": 0.063}, "rms_displacement_by_axis_at_298_K_Å": {"Ge": {"a": 0.096, "b": 0.094, "c": 0.097}, "O": {"a": 0.132, "b": 0.113, "c": 0.122}}}, "measured": ["Measured on GeO2 (amorphous): Debye temperature 309 K (low-temperature limit).", "Measured on GeO2 (hexagonal, P3121): heat capacity 52.1 J/(mol K).", "Measured on GeO2 (hexagonal, P3121): heat capacity 17.4 J/(K·mol of atoms).", "Measured on GeO2 (hexagonal, P3121): heat capacity 12.45 cal/(mol K) (298.15 K).", "Measured on GeO2 (rutile, P42/mnm): highest zone-centre phonon 870 cm⁻¹ (single crystal, nonpolarized backscattering Raman).", "Measured on GeO2 (rutile-type, P42/mnm): highest zone-centre phonon 873 cm⁻¹ (300 K, micro-Raman spectroscopy).", "Measured on GeO2 (phase not stated): standard entropy 55.3 J/(mol K), or 18.4 J/(K·mol of atoms) (298 K).", "Measured on GeO2 (phase not stated): standard entropy 13.21 cal/(mol K) (298 K).", "Measured on GeO2 (tetragonal, P42/mnm): standard entropy 9.5 cal/(mol K) (298 K)."], "structure": {"cell": {"a": 5.147, "b": 7.116, "c": 5.051}, "sites": [["Ge", "4a", 0.0668, 0.1247, 0], ["O", "4a", 0.0287, 0.08, 0.3379], ["O", "4a", 0.1111, 0.674, 0.4196]], "relaxed_in": "r²SCAN", "starting_structure": "a calculated one from the Alexandria database"}, "ground_state": {"method": "r²SCAN", "program": "dft", "energy_above_hull_meV_per_atom": 73, "magnetic_order": "none"}, "notes_on_the_results": {"notes": ["The zone's boundary is listed only where a wave doubles the cell. The softest mode there has 62% of its kinetic energy on Ge and 38% on O. O moves furthest.", "The remaining notes are on the crystal's structure and ground state.", "The crystal lies 73 meV per atom above another structure of this formula, one from the Materials Project in space group P4_2/mnm."]}, "run_times": {"this_property": ["r²SCAN single point, 82 runs: from 11 s (12 atoms, 64 k-points) to 41 s (24 atoms, 32 k-points) on 4 vCPUs (AMD EPYC), summing to 32 min.", "r²SCAN DFPT permittivity and Born charges with their ground state (12 atoms, 72 k-points, further k-points of its own for the field's response): 13 s on 16 vCPUs (AMD EPYC).", "phonopy, phonon spectrum and thermal properties from given force constants (12 atoms): 2 s on 4 vCPUs (AMD EPYC).", "phonopy, phonon density of states from given force constants (12 atoms): 2 s on 4 vCPUs (AMD EPYC).", "phonopy, phonon dispersion from given force constants (12 atoms): 1 s on 4 vCPUs (AMD EPYC).", "Together these used 2.2 vCPU-hours."]}}